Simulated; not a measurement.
{"material": "amorphous Co₄₂Fe₂₃B₂₁Si₁₄", "nominal_atomic_percent": {"B": 21.0, "Co": 42.0, "Fe": 23.0, "Si": 14.0}, "how_its_cells_were_made": "The learned potential PET-OMat-S 1.0 cooled 4 melts of about 100 atoms (starting temperature 2400 to 2900 K) at 65 to 81 K/ps, with its pressure corrected to DFT's, to 45% of their starting temperature, and then to 300 K in a few ps. VASP, in r²SCAN at one k-point, with collinear spin from a ferromagnetic start, then relaxed each glass's atoms and volume at 0 K. So fast a quench leaves more disorder than a real glass has, and the composition may really crystallise or unmix.", "cell": "Number 1 of 4. One cell's values scatter about the glass's.", "atoms_in_the_cell": {"B": 21, "Co": 41, "Fe": 23, "Si": 14}, "structure": {"method": "A learned potential's quench, relaxed in r²SCAN by VASP.", "cubic_cell_side_angstrom": 9.933, "positions_angstrom": {"B": [[3.63, 2.59, 2.11], [8.38, 7.54, 6.07], [3.29, 7.55, 6.7], [7.45, 9.51, 0.04], [7.7, 2.96, 2.01], [0.75, 5.97, 5.62], [4.07, 1.05, 8.71], [4.25, 8.54, 9.62], [9.23, 7.98, 2.73], [7.42, 2.5, 5.48], [5.68, 8.18, 4.54], [8.83, 3.36, 5.01], [6.6, 2.88, 8.36], [2.76, 6.24, 0.55], [5.21, 5.03, 1.78], [1.54, 1.98, 5.74], [0.37, 9.28, 8.63], [3.36, 9.02, 5.64], [7.36, 9.49, 8.22], [5.08, 0.98, 7.2], [5.36, 4.75, 5.16]], "Co": [[9.46, 1.4, 5.65], [2.92, 7.26, 8.69], [0.08, 9.13, 1.06], [0.0, 8.6, 5.12], [5.84, 6.73, 2.91], [6.13, 8.22, 9.1], [3.68, 4.02, 5.95], [6.03, 4.74, 9.14], [1.84, 0.2, 4.7], [2.09, 7.47, 5.02], [2.93, 2.35, 9.81], [6.62, 8.48, 6.56], [5.14, 0.06, 5.42], [5.75, 2.51, 2.7], [7.27, 1.03, 1.37], [3.51, 4.44, 1.05], [0.28, 2.99, 9.16], [9.33, 0.0, 3.27], [8.67, 8.06, 9.2], [3.88, 8.75, 3.53], [6.96, 4.13, 4.14], [4.91, 6.39, 7.39], [8.97, 9.32, 7.05], [4.69, 2.83, 7.9], [1.69, 8.9, 7.02], [7.55, 8.38, 1.64], [9.22, 6.55, 1.24], [4.36, 4.38, 3.48], [8.04, 1.98, 3.64], [9.47, 1.94, 1.6], [5.34, 2.5, 5.23], [2.65, 2.68, 4.09], [0.18, 6.5, 3.78], [7.14, 4.75, 1.6], [1.45, 5.17, 9.41], [8.62, 3.08, 7.22], [0.8, 1.15, 7.6], [0.79, 3.8, 5.45], [7.74, 8.11, 4.16], [2.8, 8.24, 1.12], [2.05, 0.81, 2.24]], "Fe": [[4.39, 9.0, 7.6], [8.64, 5.23, 8.91], [5.33, 2.88, 0.42], [7.02, 1.27, 7.01], [4.39, 0.63, 1.12], [8.72, 5.39, 5.89], [0.16, 7.05, 7.38], [4.76, 6.51, 0.37], [8.79, 0.85, 9.12], [7.86, 2.97, 9.8], [2.17, 3.16, 7.58], [2.38, 5.7, 6.84], [1.6, 3.25, 1.77], [3.13, 1.09, 6.65], [3.48, 6.46, 2.6], [6.6, 6.36, 5.35], [1.37, 5.63, 1.96], [9.37, 4.2, 3.19], [6.56, 4.22, 6.76], [2.53, 9.71, 9.13], [6.21, 9.89, 3.16], [4.25, 6.56, 5.01], [6.07, 0.92, 9.14]], "Si": [[4.09, 1.08, 3.66], [7.15, 6.57, 0.27], [7.21, 6.53, 7.68], [0.94, 7.4, 9.76], [3.7, 4.83, 8.69], [9.57, 4.3, 0.91], [5.2, 8.43, 1.56], [7.97, 6.06, 3.26], [1.44, 8.44, 2.99], [0.52, 2.06, 3.71], [7.58, 0.22, 5.06], [1.03, 1.12, 0.16], [0.38, 4.66, 7.48], [2.21, 5.1, 4.23]]}}, "density": {"method": "The volume that VASP's r²SCAN gave after the learned potential's quench.", "known_error": "Against 31 measured amorphous metals it was 3% high on average, and its root-mean-square error in a change was 9%.", "g_per_cm3": 7.32}}